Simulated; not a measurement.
{"formula": "Hf3Ni4Bi4", "space_group": "I-42m", "property": "self-trapping of a carrier as a small polaron", "of": {"carrier": "hole"}, "method": {"name": "r²SCAN supercell at one k-point, searched from several distortions in PBEsol, with the carrier's self-interaction avoided by taking its energy from an orbital of the distorted, neutral cell and its forces from a run with a twentieth of it", "program": "VASP 6.6.1, with our DFT code for the permittivities", "known_error": "In 34 cases in oxides and halides, of which only three were free holes, it agreed with measurement on whether a carrier traps itself."}, "notes": ["Only a few of the crystal's bonds and sites were distorted, so a trap elsewhere isn't ruled out.", "The values leave out spin–orbit coupling.", "The remaining notes are on the crystal's structure and ground state.", "Without spin–orbit coupling, the gap in r²SCAN of a compound of Pb, Bi or Po can be far wider than the real one, as it is in PbTe and Bi₂Te₃."], "values": {"trapping_energy_eV": 0.0}, "structure": {"cell": {"a": 6.18, "c": 12.161}, "sites": [["Hf", "2a", 0, 0, 0], ["Hf", "4d", 0, 0.5, 0.25], ["Ni", "8i", 0.2339, 0.2339, 0.1305], ["Bi", "4c", 0, 0.5, 0], ["Bi", "4e", 0, 0, 0.2686]], "relaxed_in": "r²SCAN", "starting_structure": "a calculated one from the Open Quantum Materials Database"}, "ground_state": {"method": "r²SCAN", "program": "our DFT code", "energy_above_hull_meV_per_atom": 0, "magnetic_order": "none"}, "notes_on_the_results": {"notes": ["The supercell has 55 atoms, and its images lie 11.5 Å apart. In that cell, at one mean-value k-point, away from Γ, VASP relaxed three starting distortions with PBEsol, in which none bound the hole, and then the likeliest of them with r²SCAN. In r²SCAN, at that k-point, the undistorted cell's highest filled orbital is 43% on Ni, 30% on Hf and 26% on Bi, counting only what lies within spheres about the atoms.", "No self-trapped hole was found. From the likeliest starting structure it spread too far to count as localised in both functionals, even when the forces that it exerts on the atoms were artificially increased. So the trapping energy is given as 0. A large polaron, wider than the cell, isn't ruled out.", "A starting distortion around a single atom was calculated for Ni, Hf and Bi. A lower state may have been missed, since the starting structures covered one of the two sites of Hf and one of the two sites of Bi. The ions of Ni are kept low-spin, and the method hasn't been tested on them."]}, "run_times": {"this_property": ["Our DFT code, r²SCAN single point (11 atoms, 36 k-points): 15 s on 4 vCPUs (Intel Xeon).", "Our DFT code, r²SCAN DFPT Γ-point phonons, permittivity and Born charges with their ground state (11 atoms, 5×5×5 k-mesh, 7×7×7 k-mesh for the density and further k-points of its own for the field's response): 3.6 min on 16 vCPUs (Intel Xeon)."]}}